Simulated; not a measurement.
{"formula": "Y3Fe2Ga3O12", "space_group": "Ia-3d", "property": "relaxed structure and formation energy", "method": {"name": "r²SCAN+U (U = 2.5 eV on Fe)", "program": "dft", "known_error": "On oxides and halides with a U in our tests, it missed measured formation enthalpies by 0.03 eV per atom and volumes by 1% on average. Its competing phases and elements may have used any of our builds. Put on one zero, their energies agreed within 0.13 meV per atom in nine of ten, but about one magnetic run in fifty ended in another state."}, "notes": ["A learned potential took the relaxation's first steps, and DFT finished it. No distortion of lower symmetry was looked for, except any that an order of spins or orbitals brings, so the crystal may be unstable against one.", "The hull is built from a list of measured and predicted phases of these elements, in the same method. Most of those were relaxed by a learned potential and then loosely by DFT, which in a few left the potential's cell as it was.", "The energies of the metals with a U, and of O₂, F₂ and Cl₂, each have a shift that is fitted to measured formation enthalpies.", "Our list of phases has no other structure of this formula, so none was compared.", "The relaxed crystal is itself among the listed phases, one from the Materials Project.", "In our tests on oxides, the gap in r²SCAN with a U missed measured ones by 0.5 eV on average, and was about as often too wide as too narrow.", "r²SCAN+U can choose the wrong magnetic order, or give one to a crystal that really has none."], "structure": {"cell": {"a": 12.343}, "sites": [["Y", "24c", 0.125, 0, 0.25], ["Fe", "16a", 0, 0, 0], ["Ga", "24d", 0.375, 0, 0.25], ["O", "96h", 0.0278, 0.0569, 0.6517]], "relaxed_in": "r²SCAN+U (U = 2.5 eV on Fe)", "before_relaxation": {"source": "a calculated one from the Materials Project", "space_group": "Ia-3d", "cell": {"a": 12.478}, "sites": [["Y", "24c", 0.125, 0, 0.25], ["Fe", "16a", 0, 0, 0], ["Ga", "24d", 0.375, 0, 0.25], ["O", "96h", 0.0276, 0.0566, 0.6514]]}}, "values": {"formation_energy_eV_per_atom": -2.785, "energy_above_hull_meV_per_atom": 0, "band_gap_eV": 3.0, "gap_is_direct": true, "least_direct_gap_eV": 3.0, "density_g_per_cm3": 5.51, "volume_Å3_per_atom": 11.75, "magnetic_order": "antiferromagnetic", "kind_of_order_is_decided_in_this_method": true, "net_moment_μB_per_formula_unit": 0.0, "dimensions_of_bonding": 3, "is_polar": false, "nearest_neighbours_Å": {"Ga–O": 1.84, "Fe–O": 2.03, "Y–O": 2.35}, "neighbours": {"Y": "8 O (4 at 2.35 and 4 at 2.43 Å)", "Fe": "6 O at 2.03 Å [FeO₆ octahedron, angles 84 to 96°]", "Ga": "4 O at 1.84 Å [GaO₄ tetrahedron, angles 99 to 115°]", "O": "1 Ga at 1.84 Å, 1 Fe at 2.03 Å (Ga–O–Fe 126°) and 2 Y at 2.35 and 2.43 Å"}, "shortest_distances_of_other_pairs_Å": {"Y–Ga": 3.09, "Y–Fe": 3.45, "Fe–Ga": 3.45, "Y–Y": 3.78, "Ga–Ga": 3.78}, "lowest_mixture_of_other_formulas": [{"formula": "Y3Ga5O12", "space_group": "Ia-3d", "share_of_atoms": 0.5, "formation_energy_eV_per_atom": -2.909, "structure_is_from": "the Materials Project"}, {"formula": "Y3Fe4GaO12", "space_group": "I-42d", "share_of_atoms": 0.5, "formation_energy_eV_per_atom": -2.651, "structure_is_from": "the Materials Project"}], "energy_above_that_mixture_meV_per_atom": -5}, "notes_on_the_results": {"notes": ["Through its 8 O, Y shares edges with 4 Y, 4 Fe and 2 Ga, and corners with 4 Ga. Through its 6 O, Fe shares edges with 6 Y, and corners with 6 Ga. Through its 4 O, Ga shares edges with 2 Y, and corners with 4 Y and 4 Fe.", "The formation energy is relative to hcp Y (ferromagnetic in r²SCAN, unlike the real metal; the moments lower that metal by about 40 meV per Y atom), Fe's fitted energy, α-Ga and O₂'s fitted energy.", "Occupations of the d shells' natural orbitals, out of 1 for each spin, with U = 2.5 eV on Fe: Fe, majority 1.00 × 3, 0.99 × 2 and minority 0.26 × 2, 0.08 × 2, 0.07.", "The band gap is direct, at Γ. The valence bands are as high at N, to within 0.01 eV."]}, "run_times": {"relaxation_and_ground_state": ["The learned potential PET-OMat, first guess at the structure, which DFT may not use (80 atoms): 16 s on 4 vCPUs (AMD EPYC).", "r²SCAN+U single point, 16 runs (spin-polarised): from 34 s (80 atoms, 2×2×2 k-mesh, light settings) to 6.9 min (160 atoms, 4 k-points, light settings) on 4 vCPUs, summing to 37 min.", "r²SCAN+U single point, 3 runs (80 atoms, spin-polarised): from 14 s (2×2×2 k-mesh, light settings) to 44 s (4×4×4 k-mesh) on 16 vCPUs (AMD EPYC), summing to 74 s.", "r²SCAN+U single point, 2 runs (80 atoms, 4×4×4 k-mesh, spin-polarised): 5 to 7 s each on one H100 GPU.", "r²SCAN+U relaxation (80 atoms, 3×3×3 k-mesh, spin-polarised, 5 steps): 84 s on 16 vCPUs (Intel Xeon).", "r²SCAN+U single point (80 atoms, 2×2×2 k-mesh, light settings): 96 s on 4 vCPUs (Intel Xeon).", "r²SCAN+U single point with band energies, 2 runs (80 atoms, 4×4×4 k-mesh, spin-polarised): 75 s (bands at 14 k-points) and 3.0 min (bands at 13 k-points) on 16 vCPUs.", "Together these used 4.4 vCPU-hours and 12 s of an H100."]}}